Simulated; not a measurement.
{"series": "recombinative desorption, as the cover of the other sites changes (reaction: Br* + H* → HBr(g); crystal: Si; face: (001)-2×1; at facing atoms of two dimer rows (Ge–Br and Ge–H))", "what_changes": "the cover of the other sites", "about": "These values are gathered from the members' own records, and the series may have further members that aren't given here. A pair of members is compared in the methods that have both. The methods disagree on it if two put it in opposite orders, each by more than any stated margin, and it's otherwise too close to tell if one is within that margin. Signs are counted likewise. A percentage is null where the mean size is within the margin. Agreement between methods doesn't show that they're right.", "quantities": [{"quantity": "the reaction energy, in eV", "methods_and_checks": ["Plane-wave PAW DFT on slabs in the DFT code, with no zero-point terms. A learned potential proposed the structures, r²SCAN+rVV10 converged them, and any other method is a single point on those. This sort of step missed our check against measurements. Against 6 measured barriers to the desorption of H₂ from Si, Ge and diamond, and of HCl and HBr from Ge, with zero-point terms added and the lowest of our mechanisms for each, r²SCAN+rVV10 was off by 0.33 eV on average (15% of their mean size), and too high in 4. On the same structures the error was 0.34 eV (15%) in HSE06-D3(BJ), 0.43 eV (19%) in rev-vdW-DF2, 0.49 eV (21%) in RPBE. Of 8 differences over 0.3 eV between those cases, r²SCAN+rVV10 had the right sign in 8, and was off by 0.63 eV (39%) on average. Most of the references rest on desorption peaks with an assumed prefactor, and are uncertain by about 15%. The largest misses, on diamond, are each for one mechanism. RPBE has no dispersion term, so can put a state that dispersion binds, as it does a large adsorbed molecule, far too high. The methods' agreement is therefore also counted without it."], "members": [{"member": "H", "note": "Its own record lists a doubt.", "r²SCAN+rVV10": 2.63, "HSE06-D3(BJ)": 2.69, "rev-vdW-DF2": 2.52, "RPBE": 2.15}, {"member": "none", "note": "Its own record lists a doubt. In one of its states a bare dimer is flat, and the methods disagree on what that costs.", "r²SCAN+rVV10": 2.0, "HSE06-D3(BJ)": 1.94, "rev-vdW-DF2": 1.48, "RPBE": 1.11}], "agreement": {"margin": 0.03, "all methods but RPBE": {"on_each_member's_sign": {"agree": 2, "disagree": 0}, "on_each_pair's_order": {"agree": 1, "disagree": 0}}, "all methods": {"on_each_member's_sign": {"agree": 2, "disagree": 0}, "on_each_pair's_order": {"agree": 1, "disagree": 0}}, "HSE06-D3(BJ) against r²SCAN+rVV10": {"on_each_member's_sign": {"agree": 2, "disagree": 0}, "on_each_pair's_order": {"agree": 1, "disagree": 0}, "mean_difference": 0.0, "mean_absolute_difference_as_percent_of_the_mean_size": 2.6, "mean_absolute_difference_in_changes_between_members_as_percent_of_their_mean_size": 19.0}, "rev-vdW-DF2 against r²SCAN+rVV10": {"on_each_member's_sign": {"agree": 2, "disagree": 0}, "on_each_pair's_order": {"agree": 1, "disagree": 0}, "mean_difference": -0.315, "mean_absolute_difference_as_percent_of_the_mean_size": 13.6, "mean_absolute_difference_in_changes_between_members_as_percent_of_their_mean_size": 65.1}, "RPBE against r²SCAN+rVV10": {"on_each_member's_sign": {"agree": 2, "disagree": 0}, "on_each_pair's_order": {"agree": 1, "disagree": 0}, "mean_difference": -0.685, "mean_absolute_difference_as_percent_of_the_mean_size": 29.6, "mean_absolute_difference_in_changes_between_members_as_percent_of_their_mean_size": 65.1}}}]}